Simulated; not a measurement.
{"formula": "PdSb2O4", "space_group": "P4/ncc", "property": "electric field gradients and quadrupole couplings", "method": {"name": "r²SCAN", "program": "dft", "known_error": "In our tests on 74 crystals, 83 quadrupole couplings of various elements lay typically 10% from the measured ones, and within 25% four times in five, though small ones can be far off."}, "notes": ["The gradients are for atoms at rest. Vzz is the tensor's principal value of largest size. A coupling is the size of eQVzz/h, for the isotope's tabulated quadrupole moment Q (Stone, IAEA, INDC(NDS)-0833, 2021).", "Spin–orbit coupling is left out, which can move the gradients at and beside Sb. In our tests it moved some heavy elements' by next to nothing, and Bi's in Bi₂Se₃ by over half."], "caution": "Some of these results are doubtful; see the notes after them.", "structure": {"origin_choice": 2, "cell": {"a": 8.861, "c": 5.578}, "sites": [["Pd", "4c", 0.25, 0.25, 0.0701], ["Sb", "8f", 0.0745, 0.9255, 0.25], ["O", "16g", 0.0595, 0.1223, 0.0713]], "relaxed_in": "r²SCAN", "starting_structure": "a calculated one from the Open Quantum Materials Database"}, "values": {"sites": {"Pd": {"Vzz_1e21_V_per_m2": null}, "Sb": {"Vzz_1e21_V_per_m2": -36.1, "asymmetry": 0.47, "Vzz_axis": "at right angles to c", "isotope": "121Sb", "quadrupole_coupling_size_MHz": 474, "highest_NQR_line_MHz": 137}, "O": {"Vzz_1e21_V_per_m2": -8.9, "asymmetry": 0.23, "isotope": "17O", "quadrupole_coupling_size_MHz": 5.51, "highest_NQR_line_MHz": 1.64}}}, "ground_state": {"method": "r²SCAN", "program": "dft", "energy_above_hull_meV_per_atom": 125, "magnetic_order": "none"}, "notes_on_the_results": {"notes": ["In 10²¹ V/m², Vzz comes out as −21.9 (asymmetry 0.00) at Pd. That isn't given as a value, since it's what is left of large parts that cancel, on which our codes have disagreed.", "By Löwdin's projections, Sb's p orbital along the axis of Vzz holds 0.87 electrons, and the two across it 0.53 each on average. These counts move charge from anions to cations, so they compare only between sites with like neighbours, and to about 0.03 electron. In our tests such counts followed large changes of a gradient, but not always those of about 10%.", "At O, a coarser mesh of k-points may change the gradient by up to a quarter, or by 0.04 × 10²¹ V/m² where it is small."]}, "run_times": {"this_property": ["r²SCAN single point with electric field gradients, 2 runs (28 atoms): 6 s (128 k-points) and 13 s (250 k-points) on 16 vCPUs (AMD EPYC).", "r²SCAN single point (28 atoms, 192 k-points): 21 s on 16 vCPUs (AMD EPYC).", "Together these used 11 vCPU-minutes."]}}